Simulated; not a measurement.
{"formula": "Co2GeO4", "space_group": "R-3m", "property": "surface energy and band edges", "of": {"face": "(1 1 -2 0)", "termination": "half a plane of CoO2, with CoGeO2 at 1.46 Å beneath it as cut"}, "method": {"name": "r²SCAN+U (U = 2.3 eV on Co) on a slab", "program": "dft", "known_error": "Magnets with a gap are untested, and on ten faces of other crystals ionisation energies were on average 0.8 eV too low in r²SCAN and 0.4 eV off in HSE06, and up to 1.7 and 1.1 too low. No slab in those tests had a U."}, "notes": ["Those differ slightly, which adds to the error of any difference between the runs, and can by itself fail a check.", "The slab was started in the crystal's magnetic order, and no other was tried at the face.", "The band edges are the crystal's own, and leave out the face's states in the gap.", "The moments are sizes, for each element's outermost atoms, however deep those lie. Each is within a sphere whose radius is about 0.4 of its atom's shortest bond, so a change in that bond at the face changes the value by that alone.", "The cut leaves half of one plane on each side, and a face that ends in a whole plane can have very different values.", "The cut breaks 28.5 Co–O (2.09 to 2.12 Å) bonds per nm², for the two new faces together.", "The slab is bare and stoichiometric. A learned potential (PET-OMat) chose its cut and starting positions, from which r²SCAN+U relaxed it, with its middle held. A reconstruction may have been missed.", "The remaining notes are on the crystal's structure and ground state.", "In our tests on oxides, the gap in r²SCAN with a U missed measured ones by 0.5 eV on average, and was about as often too wide as too narrow.", "r²SCAN+U can choose the wrong magnetic order, or give one to a crystal that really has none.", "With a U, an order of the d orbitals can distort a crystal far more than it really does."], "caution": "Some of these results are doubtful; see the notes after them.", "structure": {"cell": {"a": 5.897, "c": 14.423}, "sites": [["Co", "3a", 0, 0, 0], ["Co", "9d", 0.5, 0, 0.5], ["Ge", "6c", 0, 0, 0.3756], ["O", "6c", 0, 0, 0.2525], ["O", "18h", 0.1645, 0.8355, 0.5833]], "relaxed_in": "r²SCAN+U (U = 2.3 eV on Co)", "starting_structure": "a calculated one from the Materials Project", "slab": {"atoms": 168, "thickness_A": 17.7, "surface_cell": {"a": 10.2, "b": 10.21, "gamma": 109.4}}}, "values": {"surface_energy_J_per_m2": 1.56, "ionisation_energy_eV": 6.24, "electron_affinity_eV": 3.92, "gap_at_face_eV": 2.21, "empty_surface_states_below_conduction_bottom_eV": 0.11, "tensile_surface_stress_averaged_over_directions_N_per_m": -0.8, "outer_atoms_move_out_from_slab_middle_A": {"O": {"least": -0.04, "greatest": 0.16}, "Co": 0.13}, "moment_within_spheres_of_topmost_atoms_μB": {"Co": 2.37}, "their_moment_within_spheres_in_the_crystal_μB": {"Co": 2.61}}, "ground_state": {"method": "r²SCAN+U", "program": "dft", "energy_above_hull_meV_per_atom": 0, "magnetic_order": "antiferromagnetic"}, "notes_on_the_results": {"notes": ["Relaxing forms new Co–O bonds of 1.89 Å in place of severed ones.", "It moves Co atoms by up to 1.3 Å, so the values are of a face that has rearranged, and may no longer end as it was cut.", "A calculation of the band edges in HSE06 failed.", "In the slab's middle, the orbitals that have a U started from the crystal's own filling. Near its faces they went on from a thinner slab's, which had started from that too. The free atoms were slightly shaken. Some or all of the outer Co ions ended in another filling than the crystal's. The outer ions' other fillings weren't searched, and one may lie lower.", "The remaining notes are on the crystal's structure and ground state.", "The crystal's structure is within 0.1 Å of space group Fd-3m.", "The crystal's relaxation began in space group Fd-3m with 14 atoms in the primitive cell, and didn't keep that symmetry."]}, "run_times": {"this_property": ["The learned potential PET-OMat, first guess at the structure, which DFT may not use (28 atoms): 11 s on 4 vCPUs (AMD EPYC).", "The learned potential PET-OMat, screening and relaxations of candidate slabs, 5 runs: from 14 s (at most 96 atoms) to 2.9 min (at most 194 atoms, 2 faces) on 16 vCPUs, summing to 9.4 min.", "r²SCAN+U single point, 18 runs (spin-polarised): from 20 s (28 atoms, 36 k-points) to 11 min (84 atoms, 16 k-points, cell with vacuum) on 16 vCPUs (AMD EPYC), summing to 79 min.", "r²SCAN+U single point, 3 runs (spin-polarised, cell with vacuum): from 17 min (84 atoms, 100 k-points) to 62 min (140 atoms, 50 k-points) on 32 vCPUs, summing to 2.0 h.", "r²SCAN+U relaxation in a fixed cell, 8 runs (spin-polarised): from 57 s (28 atoms, 36 k-points, 5 steps) to 17 min (168 atoms, 4 k-points, cell with vacuum, 6 steps) on 16 vCPUs (AMD EPYC), summing to 70 min.", "r²SCAN+U single point with band energies, 3 runs (spin-polarised, cell with vacuum): from 11 min (168 atoms, 4 k-points, bands at 14 k-points) to 18 min (140 atoms, 15 k-points, bands at 22 k-points) on 16 vCPUs (AMD EPYC), summing to 45 min.", "r²SCAN+U single point with band energies (28 atoms, 24 k-points, bands at 1 k-point, spin-polarised): 41 s on 4 vCPUs (AMD EPYC).", "HSE06 single point (28 atoms, 24 k-points, spin-polarised): 80 s on 16 vCPUs (AMD EPYC).", "HSE06 single point, with its SCF unconverged, 6 runs (spin-polarised, cell with vacuum): from 29 min (84 atoms, 6 k-points) to 50 min (112 atoms, 4 k-points) on 32 vCPUs (AMD EPYC), summing to 3.8 h.", "r²SCAN+U relaxation in a fixed cell, with its SCF unconverged (112 atoms, 4 k-points, spin-polarised, cell with vacuum): 31 min on 16 vCPUs (AMD EPYC).", "r²SCAN+U relaxation in a fixed cell (112 atoms, 4 k-points, spin-polarised, cell with vacuum, 8 steps): 5.8 h on 32 vCPUs (Intel Xeon).", "r²SCAN+U single point, with its SCF unconverged, 2 runs (84 atoms, 16 k-points, spin-polarised, cell with vacuum): 2.0 h each on 16 vCPUs (AMD EPYC).", "r²SCAN+U single point, with its SCF unconverged (84 atoms, 16 k-points, spin-polarised, cell with vacuum): 12 h on 32 vCPUs (AMD EPYC).", "Together these used 883 vCPU-hours.", "These runs were for 5 cuts of its faces together."]}}